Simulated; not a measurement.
{"formula": "HfSi", "space_group": "Pnma", "property": "dilute substitutional solute", "of": {"solute": "Bi"}, "method": {"name": "r²SCAN supercell, relaxed in a fixed cell and corrected for its strain", "program": "dft", "known_error": "In pure non-magnetic metals, plain r²SCAN missed 22 measured heats of solution by 0.13 eV on average and up to 0.5, 32 changes of volume by 0.6 Å³ and up to 3.8, with transition metals' the worst, and 18 bindings with a vacancy by 0.07 eV and up to 0.2, and all three heats at saturation were 0.3 to 0.7 eV too high; no compound was checked."}, "notes": ["One atom of Bi took the place of one of Si or Hf in a supercell of 48 atoms that repeats every 9.4 Å, and the atoms were relaxed in the fixed cell. Each of two unlike sites was calculated.", "The values leave out spin–orbit coupling."], "values": {"replaces": "Si", "heat_of_solution_from_its_element_eV": 2.62, "chemical_potential_of_the_replaced_atom_for_that_heat_from_its_element_eV": -0.93, "heat_of_solution_at_saturation_eV": 2.62, "change_of_volume_Å3_per_solute_atom": 14.8}, "structure": {"cell": {"a": 6.868, "b": 3.772, "c": 5.226}, "sites": [["Hf", "4c", 0.1755, 0.25, 0.1257], ["Si", "4c", 0.043, 0.25, 0.6392]], "relaxed_in": "r²SCAN", "starting_structure": "a measured one from the Crystallography Open Database"}, "ground_state": {"method": "r²SCAN", "program": "dft", "energy_above_hull_meV_per_atom": 0, "magnetic_order": "none"}, "notes_on_the_results": {"notes": ["Its heat of solution on Si is 2.62 eV, counted from rhombohedral Bi (space group R-3m). That is for the growth of the host that favours the solute most, with a chemical potential, counted from the element at 0 K, of −0.93 eV for Si, in equilibrium with solid Hf₃Si₂ from the Materials Project. The heat would be 3.73 eV on Hf, in the growth that favours each. So those differences needn't be site preferences. The Bi prefers the site of Si to that of Hf by 2.03 eV where the host is grown poorest in Si, and the site of Si to that of Hf by 0.18 eV where it is poorest in Hf. None of the compounds of Bi that were calculated would form first in that growth, so the heat at saturation is the same. The higher the heat at saturation, the less dissolves.", "With the Bi on Si, relaxing moves the nearest atoms: 2 Si by 0.15 Å outwards; 7 Hf by 0.01 to 0.21 Å outwards. The Bi ends 0.15 Å off the site, and as nearest neighbours has 2 Si at 2.70 Å and 7 Hf at 2.76 to 3.02 Å. By the cell's stress and the host's bulk modulus, each atom of Bi would swell the crystal by 14.8 Å³, or 87% of a mean atom's volume. For the fixed cell's strain, 0.09 eV has been taken off its energy there. For a large misfit, larger cells changed the heats by up to 0.2 eV in our three tests, and may change them by more. This state has no moments, and no run started with one on the solute.", "On Hf the Bi would change the volume by +12.2 Å³, and has 7 Si at 2.66 to 3.05 Å and 2 Hf at 3.15 Å.", "No site between the atoms was calculated. Each cell was relaxed again after the Bi had been pushed 0.3 Å off its place, so that no symmetry could hold it. That gained no more than 0.02 eV. A lower form may still have been missed. Zero-point motion and the entropy of vibrations are left out."]}, "run_times": {"this_property": ["Choice of a supercell: 3 s on 16 vCPUs (AMD EPYC).", "r²SCAN single point (8 atoms, 1,080 k-points): 1.8 min on 16 vCPUs (AMD EPYC).", "r²SCAN single point, 2 runs (8 atoms, 1,080 k-points): 80 s to 3.5 min each on 4 vCPUs (Intel Xeon).", "r²SCAN relaxation in a fixed cell, 6 runs (48 atoms, 24 k-points): from 58 s (4 steps) to 91 s (5 steps) on 16 vCPUs (AMD EPYC), summing to 7.2 min.", "r²SCAN single point, 2 runs (48 atoms, 180 k-points): 4.0 to 5.3 min each on 16 vCPUs (AMD EPYC).", "Together these used 5.2 vCPU-hours.", "Its runs, timed or not, include those on the perfect crystal, but not any shared ones behind its elements' energies and its competing phases."]}}